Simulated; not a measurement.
{"series": "on amorphous SiO₂ with 4.1 OH per nm²: Zr(NMe₂)₄ loses one NMe₂ after another, the first as it arrives from the gas", "what_changes": "the number of ligands already lost", "about": "These values are gathered from the members' own records, and the series may have further members that aren't given here. A pair of members is compared in the methods that have both. The methods disagree on it if two put it in opposite orders, each by more than any stated margin, and it's otherwise too close to tell if one is within that margin. Signs are counted likewise. A percentage is null where the mean size is within the margin. Agreement between methods doesn't show that they're right.", "quantities": [{"quantity": "the reaction energy, in eV", "methods_and_checks": [{"for": ["1"], "about": "Plane-wave PAW DFT on slabs in the DFT code, with no zero-point terms. A learned potential proposed the structures, r²SCAN+rVV10 converged them, and any other method is a single point on those. This sort of step missed our check against measurements. Against 4 measured apparent activation energies, of silanes with silica's OH and of water with Al–CH₃, with zero-point terms added, r²SCAN+rVV10 was off by 0.27 eV on average (31% of their mean size), and too low in 2. On the same structures the error was 0.26 eV (30%) in HSE06-D3(BJ), 0.28 eV (33%) in rev-vdW-DF2, 0.48 eV (56%) in RPBE. Of 5 differences over 0.3 eV between those cases, r²SCAN+rVV10 had the right sign in 3, and was off by 0.45 eV (55%) on average. One reference was measured in supercritical CO₂, and one is our slope through two measured rates. No barrier of a metal precursor, or on a nitride, was checked. As a rough test of energies, one molecule's ligand exchanges in r²SCAN+rVV10 released this share of a whole cycle's measured heat, which includes the film's condensation: 72% for Al₂O₃. RPBE has no dispersion term, so can put a state that dispersion binds, as it does a large adsorbed molecule, far too high. The methods' agreement is therefore also counted without it."}, {"for": ["2"], "about": "Plane-wave PAW DFT on slabs in the DFT code, with no zero-point terms. A learned potential proposed the structures, r²SCAN+rVV10 converged them, and any other method is a single point on those. This sort of step missed our check against measurements. Against 4 measured apparent activation energies, of silanes with silica's OH and of water with Al–CH₃, with zero-point terms added, r²SCAN+rVV10 was off by 0.27 eV on average (31% of their mean size), and too low in 2. On the same structures the error was 0.26 eV (30%) in HSE06-D3(BJ), 0.28 eV (33%) in rev-vdW-DF2, 0.48 eV (56%) in RPBE. Of 5 differences over 0.3 eV between those cases, r²SCAN+rVV10 had the right sign in 3, and was off by 0.45 eV (55%) on average. One reference was measured in supercritical CO₂, and one is our slope through two measured rates. No barrier of a metal precursor, or on a nitride, was checked. As a rough test of energies, one molecule's ligand exchanges in r²SCAN+rVV10 released this share of a whole cycle's measured heat, which includes the film's condensation: 72% for Al₂O₃. RPBE has no dispersion term, so can put a state that dispersion binds, as it does a large adsorbed molecule, far too high. The methods' agreement is therefore also counted without it. A value “on a cluster” is a hybrid's on the slab, corrected to the named method on a cluster that is cut from it, and so isn't independent of that hybrid's."}], "members": [{"member": "1", "note": "Its own record lists a doubt. Its step draws two distant sites together, and its energies may be far lower at a closer pair. Its first exchange was kept to paired silanols, and so may be at another site than that exchange's own record has. It lies at whichever site of one amorphous patch its own search chose, so a difference from another member can be that of their sites.", "r²SCAN+rVV10": -0.18, "HSE06-D3(BJ)": -0.19, "rev-vdW-DF2": -0.2, "RPBE": -0.57, "ωB97M-V": -0.24}, {"member": "2", "note": "Its own record lists a doubt. Its step draws two distant sites together, and its energies may be far lower at a closer pair. Its first exchange was kept to paired silanols, and so may be at another site than that exchange's own record has. It lies at whichever site of one amorphous patch its own search chose, so a difference from another member can be that of their sites.", "r²SCAN+rVV10": 0.04, "HSE06-D3(BJ)": 0.2, "rev-vdW-DF2": 0.1, "RPBE": -0.36, "ωB97M-V": -0.01}], "agreement": {"margin": 0.03, "all methods but RPBE": {"on_each_member's_sign": {"agree": 1, "disagree": 0, "too_close_to_tell": 1}, "on_each_pair's_order": {"agree": 1, "disagree": 0}}, "all methods": {"on_each_member's_sign": {"agree": 1, "disagree": 1}, "on_each_pair's_order": {"agree": 1, "disagree": 0}}, "HSE06-D3(BJ) against r²SCAN+rVV10": {"on_each_member's_sign": {"agree": 2, "disagree": 0}, "on_each_pair's_order": {"agree": 1, "disagree": 0}, "mean_difference": 0.075, "mean_absolute_difference_as_percent_of_the_mean_size": 77.3, "mean_absolute_difference_in_changes_between_members_as_percent_of_their_mean_size": 77.3}, "rev-vdW-DF2 against r²SCAN+rVV10": {"on_each_member's_sign": {"agree": 2, "disagree": 0}, "on_each_pair's_order": {"agree": 1, "disagree": 0}, "mean_difference": 0.02, "mean_absolute_difference_as_percent_of_the_mean_size": 36.4, "mean_absolute_difference_in_changes_between_members_as_percent_of_their_mean_size": 36.4}, "ωB97M-V against r²SCAN+rVV10": {"on_each_member's_sign": {"agree": 1, "disagree": 0, "too_close_to_tell": 1}, "on_each_pair's_order": {"agree": 1, "disagree": 0}, "mean_difference": -0.055, "mean_absolute_difference_as_percent_of_the_mean_size": 50.0, "mean_absolute_difference_in_changes_between_members_as_percent_of_their_mean_size": 4.5}, "RPBE against r²SCAN+rVV10": {"on_each_member's_sign": {"agree": 1, "disagree": 1}, "on_each_pair's_order": {"agree": 1, "disagree": 0}, "mean_difference": -0.395, "mean_absolute_difference_as_percent_of_the_mean_size": 359.1, "mean_absolute_difference_in_changes_between_members_as_percent_of_their_mean_size": 4.5}}}]}